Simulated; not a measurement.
{"material": "amorphous Zr₁O₁.₇₁N₀.₁₉ on 4H-SiC", "family": "amorphous insulators on GaN and silicon carbide", "design": {"channel": "4H-SiC", "host": "Zr", "guest": null, "share": 0.4, "nitrogen": 0.1}, "what": "band alignment of amorphous Zr₁O₁.₇₁N₀.₁₉ on 4H-SiC(0001)", "method": "The line-up is the mean of 10 stacks in r²SCAN, and the insulator's edges are the median of 6 vibrating cells in dielectric-dependent PBE0. All were quenched with the learned potential PET-MAD. The channel's edges are HSE06's, with spin–orbit coupling. The code is our DFT code, but for the channel's lattice and spin–orbit shift and the permittivity, which are VASP's. The interfaces are abrupt, with no interlayer. A stack has a gap if r²SCAN gives it over 0.3 eV at its one k-point. The others are averaged in, and the barriers are unsound if they are the majority. The optical permittivity is from r²SCAN in VASP.", "check_against_measurements": {"summary": "Barriers for holes were compared with 18 photoemission values from three groups, mostly of simple oxides on GaN. A change of insulator within one group's values was 0.63 eV off, against 1.03 eV for predicting no change, but among the metal oxides alone it was hardly better than predicting no change. Barriers for electrons failed the same check (1.6 eV off, no better than no change), and oxynitrides, the interface's own dipole and the other properties are unchecked.", "properties": {"barrier for holes": {"bar": "missed, with an error in a change of 0.63 eV, where 0.5 was allowed and predicting no change gives 1.03", "least_change_taken_as_resolved": "0.65 eV"}}, "failed": {"barrier for electrons": "an error in a change of 1.63 eV, against a bar of 0.50 and 1.60 for predicting no change"}}, "caveats": ["The hybrid's gaps of these glasses can miss those of real films by about 2 eV either way. Silica's is 9.9 eV against a measured 8.9 (Afanas'ev and Stesmans, 2000), and MgO's barriers on GaN are 2.3 eV for holes and 0.1 for electrons, against a measured 1.2 and 2.8 (Supardan and colleagues, 2019)."], "caution": "Some of these results are doubtful; see the notes after them.", "percent_of_stacks_with_a_gap": 100.0, "channel_gap_ev": 3.137, "values": {"electron_barrier_ev": 0.014, "hole_barrier_ev": 1.586, "insulator_gap_ev": 4.737, "density_g_cm3": 5.186, "optical_permittivity": 4.748}, "standard_errors_of_sampling": {"electron_barrier_ev": 0.079, "hole_barrier_ev": 0.102, "insulator_gap_ev": 0.108, "density_g_cm3": 0.04, "optical_permittivity": 0.043}, "definitions": "The barrier for holes is the channel's valence edge less the insulator's, and that for electrons is the insulator's conduction edge less the channel's. By our own rule, the glass's valence edge passes over one filled level for every 20 anions, which in oxides usually puts it 0.2 to 0.7 eV under the highest, and with nitrogen can put it further. Its conduction edge passes over up to as many empty levels that are spread over fewer than ten atoms.", "notes_on_the_results": {"known_limit": "Against 12 measured cases on GaN and SiC, ten of this method's conduction edges were within about 0.8 eV, as often high as low. MgO's was about 3 eV too low, and that of an oxide of Al and Ti 1.5 eV too high. So a change in the barrier for electrons between insulators was no better than predicting none. "}, "run_times": ["r²SCAN and HSE06 on the channel's crystal in our DFT code (8 atoms): 8 s on 16 vCPUs (Intel Xeon).", "melt, quench and vibrations of the glass with PET-MAD, 6 runs (99 atoms): 1,173 to 2,043 s each on 4 vCPUs (AMD EPYC, Intel Xeon).", "r²SCAN relaxation of the glass in our DFT code, 6 runs (99 atoms): 108 to 392 s each on 16 vCPUs (AMD EPYC).", "levels of the glass in our DFT code, once with HSE06 and twice with dielectric-dependent PBE0, 6 runs (99 atoms): 217 to 528 s each on 16 vCPUs (AMD EPYC, Intel Xeon).", "melt and quench of the insulator on the channel with PET-MAD, 10 runs (275 atoms): 702 to 2,005 s each on 16 vCPUs (AMD EPYC, Intel Xeon).", "r²SCAN relaxation of the stack in our DFT code, 10 runs (371 atoms): 228 to 626 s each on 16 vCPUs (AMD EPYC, Intel Xeon)."]}